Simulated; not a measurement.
{"formula": "CoMnSc2O6", "space_group": "P2_1/c", "property": "effective masses", "method": {"name": "r²SCAN+U without spin–orbit coupling or phonons, as the bare bands' conductivity masses, averaged over each edge's carriers at 300 K", "program": "The DFT code and BoltzTraP2 26.3.1"}, "notes": ["A carrier's mass is the harmonic mean over directions.", "The distance to the next band is the least at one k-point, among the states within 0.1 eV of the edge.", "A density-of-states mass is that of one band with both spins which would hold as many carriers.", "The moments are held in their order, which a real crystal may have lost at 300 K. Another order, even of nearly the same energy, can halve or double a heavy mass.", "These masses can depend strongly on the U, and with the same U two codes differed by a quarter in one of our tests. Real carriers in such a crystal may hop as small polarons, which are left out.", "Coordinates of k are in the reciprocal axes of the conventional cell.", "The remaining notes are on the crystal's structure and ground state.", "In our tests on oxides, the gap in r²SCAN with a U missed measured ones by 0.5 eV on average, and was about as often too wide as too narrow.", "r²SCAN+U can choose the wrong magnetic order, or give one to a crystal that really has none."], "caution": "Some of these results are doubtful; see the notes after them.", "structure": {"cell": {"a": 5.009, "b": 5.35, "c": 8.937, "beta": 123.25}, "sites": [["Co", "2a", 0, 0, 0], ["Mn", "2d", 0.5, 0, 0.5], ["Sc", "4e", 0.2153, 0.0736, 0.7444], ["O", "4e", 0.1329, 0.1839, 0.436], ["O", "4e", 0.2432, 0.7052, 0.419], ["O", "4e", 0.4074, 0.0647, 0.2647]], "relaxed_in": "r²SCAN+U (U = 2.3 eV on Co and 1.7 eV on Mn)", "starting_structure": "a guess, made by putting other elements into a known structure and scaling its cell"}, "values": {"electron_mass_mₑ": 3.2, "electron_masses_by_direction_mₑ": {"along b": 1.6, "at 16° from the normal to the bc plane": 4.4, "at 16° from c": 11}, "electron_density_of_states_mass_mₑ": 5.6, "effective_density_of_conduction_states_at_300_K_per_cm3": 3.3e+20, "conduction_bottom_at": "zone-boundary point k = (0.5, 0.5, −0.5)", "distance_to_the_next_conduction_band_of_its_spin_eV": 0.0, "distance_to_the_conduction_bottom_of_the_other_spin_eV": 0.7, "hole_mass_mₑ": 1.8, "hole_masses_by_direction_mₑ": {"along a": 1.1, "along b": 1.4, "normal to the ab plane": 37}, "hole_density_of_states_mass_mₑ": 2.4, "effective_density_of_valence_states_at_300_K_per_cm3": 9.4e+19, "valence_top_at": "zone-boundary point k = (0.5, 0, 0)", "distance_to_the_next_valence_band_of_its_spin_eV": 0.0, "distance_to_the_valence_top_of_the_other_spin_eV": 0.12}, "ground_state": {"method": "r²SCAN+U", "program": "dft", "energy_above_hull_meV_per_atom": 33, "magnetic_order": "ferromagnetic"}, "notes_on_the_results": {"notes": ["Two bands of one spin meet at the conduction bottom.", "HSE06 puts the valence top at Γ, so the holes' masses may differ from these."], "on_the_method": {"known_error": "We have no test on magnets or on bands as narrow as its electrons', whose masses depend strongly on the functional and the U, and whose real carriers often hop as small polarons."}}, "run_times": {"this_property": ["r²SCAN+U single point with band energies, 6 runs (20 atoms, 192 k-points, spin-polarised): from 23 s (bands at 1 k-point) to 65 s (bands at 320 k-points) on 16 vCPUs, summing to 4.3 min.", "BoltzTraP2, band interpolation and Boltzmann transport (20 atoms, 12 bands, 579 irreducible k-points): 10 s on 4 vCPUs (AMD EPYC).", "Together these used 70 vCPU-minutes."]}}